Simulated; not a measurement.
{"formula": "La5Bi4Se", "space_group": "Immm", "property": "optical response and colour of a metal", "method": {"name": "r²SCAN+rVV10", "program": "dft", "known_error": "In our tests on 21 metals, its reflectance near 633 nm missed the measured one by 4 percentage points in the median, but by 19 to 28 in copper, TiN and AuAl₂, and in an earlier test by 38 in VN."}, "notes": ["The spectrum is that of independent particles, without local fields or spin–orbit coupling. The free electrons' damping isn't calculated, but taken as 0.1 eV. The transitions between bands are smeared by 0.1 eV, and their lifetimes, which would smooth peaks and dips, are left out.", "A reflectance is a flat surface's at normal incidence, and the colour is that of its mirror reflection in daylight. They and ε are means over polarisations. The film is free-standing and has that mean ε, and the sunlight is AM1.5G. The sphere is far smaller than the wavelength, and a value for a range is a mean over photon energy.", "r²SCAN+rVV10 misplaces the f levels of La, so the transitions from or to them are unreliable.", "The lowest plasmon is taken as the first energy at which ε₁ rises through zero with an ε₂ under 2, or under 5 if that zero is sharp. The strongest peak of energy loss can lie far higher."], "values": {"unscreened_plasma_energy_of_free_electrons_eV": 2.56, "least_unscreened_plasma_energy_over_polarisations_eV": 2.28, "polarisation_of_plasmon_and_onset": "along a", "lowest_plasmon_eV": 0.76, "interband_onset_eV": null, "width_of_clear_window_above_plasmon_eV": 0.17, "reflectance_percent": {"450 nm": 37, "550 nm": 37, "633 nm": 36, "650 nm": 36}, "permittivity_at_633_nm": {"ε1": 9.6, "ε2": 9.4}, "interband_ε2": {"0.5 eV": 3.3, "0.75 eV": 1.3, "1 eV": 1.6, "1.25 eV": 4.8, "1.5 eV": 8.3, "2 eV": 9.3, "3 eV": 11, "5 eV": 9.7}, "colour_CIELAB": {"L*": 67, "a*": 0, "b*": -1, "C*": 1}, "sunlight_absorbed_by_an_opaque_piece_percent": 64, "daylight_through_a_10_nm_film_percent": 38, "width_of_hyperbolic_range_eV": 0.0, "absorption_of_a_small_sphere_in_water_um2_per_um3": {"400 to 700 nm": 11, "700 to 1350 nm": 3.4}, "mean_interband_ε2_from_800_to_2500_nm": 3.5}, "structure": {"cell": {"a": 4.61, "b": 6.539, "c": 23.037}, "sites": [["La", "2a", 0, 0, 0], ["La", "4i", 0, 0, 0.2013], ["La", "4i", 0, 0, 0.4052], ["Bi", "4j", 0.5, 0, 0.0995], ["Bi", "4j", 0.5, 0, 0.3039], ["Se", "2d", 0.5, 0, 0.5]], "relaxed_in": "r²SCAN+rVV10", "starting_structure": "a calculated one from the Alexandria database"}, "ground_state": {"method": "r²SCAN+rVV10", "program": "dft", "energy_above_hull_meV_per_atom": 12, "magnetic_order": "none"}, "notes_on_the_results": {"notes": ["The free electrons' plasma energy is 2.56 eV (2.7 along a, 2.7 along b and 2.3 along c). The plasmon is given for light polarised along a, where the crystal conducts best. With the transitions between bands, the lowest plasmon lies at 0.76 eV, where that polarisation's ε₁ rises through zero and ε₂, with the free electrons' part, is 2.3. With such a loss a zero counts only if its width is under a fifth of its energy, and this one's width is 0.10 eV, which depends on the assumed damping. By axis, the lowest plasmons are: 0.76 eV along a, 0.72 eV along b and none under 8 eV (a zero at 0.76 eV is too damped) along c.", "Up to 8 eV, the mean ε₂ of the transitions between bands has a local peak of 12 at 3.5 eV. For light polarised along a, the ε₂ of the transitions between bands is already over 1 at 0.3 eV, the lowest energy that is looked at, so no onset is given. But it falls under 1 higher up. Counting only energies below 5 eV, it stays there longest from 0.57 eV, and that stretch ends at 0.92 eV. It stays under 1 from the plasmon up to 0.92 eV, which is a clear window of 0.17 eV.", "At 633 nm, depending on the polarisation, it reflects 34% along a, 38% along b and 36% along c, a contrast of 3 points by the unrounded values.", "Between 0.5 and 5 eV, a small sphere of it in water absorbs with its most prominent peak at 0.69 eV, where its cross-section for each volume is 20 μm² per μm³ and ε is −3.2 + 2.9i for the polarisation that absorbs most. By 5 eV that cross-section has risen further, to 46. The sphere's plasmon needs ε₁ near −3.5 and a small ε₂.", "From 5.11 eV to 5.17 eV, ε₁ is negative for one polarisation and positive for another. But to count as hyperbolic it has to be larger in size than ε₂ in both, and no such range is 0.05 eV wide. Within that stretch it comes nearest at 5.14 eV, where ε is −0.14 + 9.7i along a, 0.29 + 12i along b and 0.19 + 9.9i along c."]}, "run_times": {"this_property": ["r²SCAN+rVV10 single point with independent-particle optics (10 atoms, 240 k-points, 120-point k-mesh for the optics, 219 bands, k·p interpolation between the k-points): 56 s on 16 vCPUs (AMD EPYC)."]}}